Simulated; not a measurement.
{"formula": "Sr2Cu3GaSn4", "space_group": "P-4m2", "property": "relaxed structure and formation energy", "method": {"name": "r²SCAN", "program": "dft", "known_error": "On alloys and other crystals with few anions or none in our tests, it missed measured formation enthalpies by 0.05 eV per atom and volumes by 1.5% on average. Its competing phases and elements may have used any of our builds. Put on one zero, their energies agreed within 0.13 meV per atom in nine of ten, but about one magnetic run in fifty ended in another state."}, "notes": ["A learned potential took the relaxation's first steps, and DFT finished it. No distortion of lower symmetry was looked for, except any that an order of spins or orbitals brings, so the crystal may be unstable against one.", "The values with spin–orbit coupling rest on a further run, with no atom moved. All the others leave it out.", "The hull is built from a list of measured and predicted phases of these elements, in the same method. Most of those were relaxed by a learned potential and then loosely by DFT, which in a few left the potential's cell as it was.", "In our tests the cohesive energies of 22 transition metals missed by 0.4 eV per atom on average, and a compound carries its elements' errors in proportion.", "The states at the Fermi level are averaged over about 0.1 eV.", "A label such as Cu1 counts that element's sites, in the structure's order.", "The formation energy is relative to fcc Sr (ferromagnetic in r²SCAN, unlike the real metal; the moments lower that metal by about 8 meV per Sr atom), fcc Cu, α-Ga and grey Sn.", "Our list of phases has no other structure of this formula, so none was compared.", "r²SCAN puts grey tin, the reference for Sn, about 0.1 eV per atom too far below white tin, the metal (against the real difference in Mehl et al., arXiv:2010.07168). So a metal's formation energy can be about 0.1 eV too high for each Sn atom, as our fit to measured intermetallics also finds, with a wide scatter. That changes its energy above the hull only where elemental Sn is a competing phase."], "values": {"formation_energy_eV_per_atom": -0.37, "energy_above_hull_meV_per_atom": 34, "cohesive_energy_eV_per_atom": 3.49, "band_gap_eV": 0.0, "states_at_fermi_level_per_eV_per_atom": 0.37, "unenhanced_sommerfeld_coefficient_mJ_per_K2_per_mol_of_atoms": 0.88, "density_g_per_cm3": 6.65, "volume_Å3_per_atom": 22.72, "magnetic_order": "none", "formation_energy_with_spin_orbit_eV_per_atom": -0.37, "band_gap_with_spin_orbit_eV": 0.0, "states_at_fermi_level_with_spin_orbit_per_eV_per_atom": 0.37, "dimensions_of_bonding": 3, "is_polar": false, "nearest_neighbours_Å": {"Cu–Sn": 2.58, "Ga–Sn": 2.73, "Sr–Sn": 3.42}, "neighbours": {"Sr": "8 Sn (4 at 3.42 and 4 at 3.60 Å), 6 Cu (4 at 3.45 and 2 at 3.58 Å) and 2 Ga at 3.58 Å", "Cu1": "4 Sn at 2.73 Å, 4 Ga at 3.19 Å and 4 Sr at 3.58 Å", "Cu2": "5 Sn (1 at 2.58 and 4 at 2.70 Å) and 4 Sr at 3.45 Å", "Ga": "4 Sn at 2.73 Å, 4 Cu at 3.19 Å and 4 Sr at 3.58 Å", "Sn1 and Sn2": "4 Cu at 2.70 Å, 4 Sn at 3.19 Å and 4 Sr at 3.60 Å [distorted cuboctahedron]", "Sn3": "3 Cu (1 at 2.58 and 2 at 2.73 Å), 2 Ga at 2.73 Å and 4 Sr at 3.42 Å"}, "lowest_mixture_of_other_formulas": [{"formula": "SrSn2", "space_group": "P6_3mc", "share_of_atoms": 0.375, "formation_energy_eV_per_atom": -0.604, "structure_is_by_analogy": true}, {"formula": "Cu9Ga4", "space_group": "P-43m", "share_of_atoms": 0.325, "formation_energy_eV_per_atom": -0.118, "structure_is_from": "the Materials Project"}, {"formula": "SrCuSn2", "space_group": "Cmcm", "share_of_atoms": 0.3, "formation_energy_eV_per_atom": -0.466, "structure_is_from": "the Materials Project"}], "energy_above_that_mixture_meV_per_atom": 34}, "structure": {"cell": {"a": 4.506, "c": 11.193}, "sites": [["Sr", "2g", 0, 0.5, 0.249], ["Cu", "1a", 0, 0, 0], ["Cu", "2g", 0, 0.5, 0.6322], ["Ga", "1b", 0.5, 0.5, 0], ["Sn", "1c", 0.5, 0.5, 0.5], ["Sn", "1d", 0, 0, 0.5], ["Sn", "2g", 0, 0.5, 0.8627]], "relaxed_in": "r²SCAN", "before_relaxation": {"source": "a calculated one from the Alexandria database", "space_group": "P-4m2", "cell": {"a": 4.561, "c": 11.266}, "sites": [["Sr", "2g", 0, 0.5, 0.2475], ["Cu", "1a", 0, 0, 0], ["Cu", "2g", 0, 0.5, 0.6324], ["Ga", "1b", 0.5, 0.5, 0], ["Sn", "1c", 0.5, 0.5, 0.5], ["Sn", "1d", 0, 0, 0.5], ["Sn", "2g", 0, 0.5, 0.8629]]}}, "notes_on_the_results": {"notes": ["No lower state came from starting with parallel spins."]}, "run_times": {"relaxation_and_ground_state": ["The learned potential PET-MAD, first guess at the structure, which DFT may not use (10 atoms): 16 s on 4 vCPUs (AMD EPYC).", "r²SCAN single point, 5 runs (10 atoms): from 11 s (144 k-points, light settings) to 24 s (144 k-points, spin-polarised, light settings) on 4 vCPUs (AMD EPYC), summing to 91 s.", "r²SCAN relaxation (10 atoms, 192 k-points, 4 steps): 13 s on 16 vCPUs (AMD EPYC).", "r²SCAN single point with band energies (10 atoms, 196 k-points, bands at 121 k-points): 17 s on 16 vCPUs (AMD EPYC).", "r²SCAN single point with density of states (10 atoms, 147 k-points, 1,176-point k-mesh for the density of states): 17 s on 16 vCPUs (AMD EPYC).", "r²SCAN+SOC single point with density of states (10 atoms, 147 k-points, 1,176-point k-mesh for the density of states): 52 s on 16 vCPUs (AMD EPYC).", "Together these used 34 vCPU-minutes."]}}